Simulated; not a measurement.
{"formula": "Ti2FeRu", "space_group": "Fm-3m", "property": "orbital make-up of the electronic states", "method": {"name": "r²SCAN, with Löwdin's projections of the states", "program": "our DFT code", "known_error": "In our tests on 61 crystals, our DFT code and VASP agreed within 0.05 eV on a centre and 1 point on a share nine times in ten, but another choice of orbitals often changes a share by 10 to 60% of itself, and typically moves a centre by 0.1 eV, or by 0.3 for an early metal's d and 0.7 for a metal's p."}, "notes": ["Our DFT code projects the states on free atoms' orbitals, made orthogonal by Löwdin's method, and our own script averages over energy, so counts and shares are approximate.", "A shell's centre is the mean energy of the middle 80% of its filled states, over all its element's atoms, and its marks are the means around their 10% and 90% points. Its count includes its share of the bonds, so a formally empty shell has one too.", "Energies are from the Fermi level, and states are counted down to −12 eV, or −17 for Ti 3d. A shell may have gaps between its marks, so its centre is a mean and needn't be a level. Weight in a distant band can pull a mark far out, and the centre too.", "Densities of states are of both spins, and are converged to about 5%, except beside narrow peaks and in dips. Those at the Fermi level are averaged over about 0.1 eV, so beside a steep edge they take in its tail.", "The rest of the states lies in shells that aren't named, such as most elements' outer s, or in no orbital, as between the atoms. Most metals' empty p shells aren't projected on, so their neighbours' counts and shares take in part of that weight.", "The remaining notes are on the crystal's structure and ground state.", "r²SCAN puts the magnetic metals Cr, Fe and Co too low in energy beside many of their compounds, so one that has been made can seem unstable, most of all where that element is among its competing phases."], "structure": {"cell": {"a": 6.016}, "sites": [["Ti", "8c", 0.25, 0.25, 0.25], ["Fe", "4a", 0, 0, 0], ["Ru", "4b", 0.5, 0.5, 0.5]], "relaxed_in": "r²SCAN", "starting_structure": "a calculated one from the Alexandria database"}, "values": {"filled_shells": {"Ti 3d": {"electrons_per_atom": 2.8, "centre_eV": -2.61, "lower_mark_eV": -4.4, "upper_mark_eV": -1.1}, "Fe 3d": {"electrons_per_atom": 7.0, "centre_eV": -1.9, "lower_mark_eV": -3.6, "upper_mark_eV": -1.1}, "Ru 4d": {"electrons_per_atom": 7.4, "centre_eV": -3.28, "lower_mark_eV": -4.5, "upper_mark_eV": -1.6}}, "states_at_the_fermi_level_per_eV_per_atom": 0.21, "mean_states_per_eV_per_atom_in_ranges_from_the_fermi_level": {"−1.5 to 0 eV": 0.71, "−0.3 to 0 eV": 0.18, "0 to 0.3 eV": 0.26, "0 to 1.5 eV": 1.36}, "shares_at_the_fermi_level_percent": {"Ti 3d": 47, "Fe 3d": 18, "Ru 4d": 10, "the rest": 25}, "states_at_the_fermi_level_per_eV_per_atom_of_its_element": {"Ti 3d": 0.2, "Fe 3d": 0.15, "Ru 4d": 0.088}}, "ground_state": {"method": "r²SCAN", "program": "our DFT code", "energy_above_hull_meV_per_atom": 21, "magnetic_order": "none"}, "notes_on_the_results": {"notes": ["Within 1.5 eV of the Fermi level the density of states, per eV and atom and averaged over about 0.1 eV, is highest (2.42) at the lower end of that range. Within 1.5 eV of the Fermi level it is lowest (0.15) at −0.10 eV."]}, "run_times": {"this_property": ["Our DFT code, r²SCAN single point with density of states (4 atoms, 10×10×10 k-mesh, 19×19×19 k-mesh for the density of states): 13 s on 4 vCPUs (AMD EPYC)."]}}